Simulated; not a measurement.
{"formula": "BaIrPd2In4", "space_group": "R-3m", "property": "relaxed structure and formation energy", "method": {"name": "r²SCAN", "program": "dft", "known_error": "On alloys and other crystals with few anions or none in our tests, it missed measured formation enthalpies by 0.05 eV per atom and volumes by 1.5% on average. Its competing phases and elements may have used any of our builds. Put on one zero, their energies agreed within 0.13 meV per atom in nine of ten, but about one magnetic run in fifty ended in another state."}, "notes": ["A learned potential took the relaxation's first steps, and DFT finished it. No distortion of lower symmetry was looked for, except any that an order of spins or orbitals brings, so the crystal may be unstable against one.", "The values with spin–orbit coupling rest on a further run, with no atom moved. All the others leave it out.", "The hull is built from a list of measured and predicted phases of these elements, in the same method. Most of those were relaxed by a learned potential and then loosely by DFT, which in a few left the potential's cell as it was.", "In our tests the cohesive energies of 22 transition metals missed by 0.4 eV per atom on average, and a compound carries its elements' errors in proportion.", "The states at the Fermi level are averaged over about 0.1 eV.", "A label such as In1 counts that element's sites, in the structure's order.", "Our list of phases has no other structure of this formula, so none was compared."], "values": {"formation_energy_eV_per_atom": -0.498, "energy_above_hull_meV_per_atom": 54, "cohesive_energy_eV_per_atom": 3.87, "band_gap_eV": 0.0, "states_at_fermi_level_per_eV_per_atom": 0.42, "unenhanced_sommerfeld_coefficient_mJ_per_K2_per_mol_of_atoms": 0.98, "density_g_per_cm3": 8.92, "volume_Å3_per_atom": 23.3, "magnetic_order": "none", "formation_energy_with_spin_orbit_eV_per_atom": -0.492, "band_gap_with_spin_orbit_eV": 0.0, "states_at_fermi_level_with_spin_orbit_per_eV_per_atom": 0.42, "dimensions_of_bonding": 3, "is_polar": false, "nearest_neighbours_Å": {"Pd–In": 2.78, "Ir–In": 2.8, "Ba–In": 3.54}, "neighbours": {"Ba": "6 In at 3.54 Å [octahedron, angles 80 to 100°]", "Ir": "8 In (6 at 2.80 and 2 at 2.82 Å) and 6 Pd at 3.22 Å", "Pd": "7 In (3 at 2.78, 3 at 2.80 and 1 at 2.82 Å) and 3 Ir at 3.22 Å", "In1": "4 Pd (3 at 2.78 and 1 at 2.82 Å), 3 Ir at 2.80 Å and 6 In (3 at 3.22 and 3 at 3.25 Å)", "In2": "3 Pd at 2.80 Å, 1 Ir at 2.82 Å, 3 In at 3.22 Å and 3 Ba at 3.54 Å"}, "lowest_mixture_of_other_formulas": [{"formula": "BaIr2In5", "space_group": "Immm", "share_of_atoms": 0.467, "formation_energy_eV_per_atom": -0.428, "structure_is_from": "Alexandria"}, {"formula": "BaPd3In2", "space_group": "P6mm", "share_of_atoms": 0.4, "formation_energy_eV_per_atom": -0.707, "structure_is_from": "our own calculations"}, {"formula": "Pd2In3", "space_group": "P-3m1", "share_of_atoms": 0.125, "formation_energy_eV_per_atom": -0.556, "structure_is_from": "the Materials Project"}, {"formula": "Ir", "share_of_atoms": 0.008}], "energy_above_that_mixture_meV_per_atom": 54}, "structure": {"cell": {"a": 4.549, "c": 31.205}, "sites": [["Ba", "3a", 0, 0, 0], ["Ir", "3b", 0, 0, 0.5], ["Pd", "6c", 0, 0, 0.2264], ["In", "6c", 0, 0, 0.1359], ["In", "6c", 0, 0, 0.4095]], "relaxed_in": "r²SCAN", "before_relaxation": {"source": "a calculated one from the Alexandria database", "space_group": "R-3m", "cell": {"a": 4.589, "c": 31.265}, "sites": [["Ba", "3a", 0, 0, 0], ["Ir", "3b", 0, 0, 0.5], ["Pd", "6c", 0, 0, 0.2274], ["In", "6c", 0, 0, 0.1356], ["In", "6c", 0, 0, 0.4084]]}}, "notes_on_the_results": {"notes": ["The formation energy is relative to bcc Ba, fcc Ir, fcc Pd (ferromagnetic in r²SCAN, unlike the real metal; the moments lower that metal by about 10 meV per Pd atom) and tetragonal In.", "No lower state came from starting with parallel or opposed spins."]}, "run_times": {"relaxation_and_ground_state": ["The learned potential PET-MAD, first guess at the structure, which DFT may not use (8 atoms): 12 s on 4 vCPUs (AMD EPYC).", "r²SCAN single point, 7 runs (8 atoms): from 9 s (256 k-points, light settings) to 20 s (578 k-points) on 4 vCPUs (AMD EPYC), summing to 1.7 min.", "r²SCAN single point, 3 runs (16 atoms, spin-polarised, light settings): from 12 s (121 k-points) to 26 s (128 k-points) on 16 vCPUs (AMD EPYC), summing to 59 s.", "r²SCAN relaxation (8 atoms, 256 k-points, 5 steps): 13 s on 16 vCPUs (AMD EPYC).", "r²SCAN single point with band energies (8 atoms, 338 k-points, bands at 156 k-points): 13 s on 16 vCPUs (AMD EPYC).", "r²SCAN single point with density of states (8 atoms, 100 k-points, 800-point k-mesh for the density of states): 17 s on 4 vCPUs (AMD EPYC).", "r²SCAN+SOC single point with density of states (8 atoms, 100 k-points, 800-point k-mesh for the density of states): 18 s on 16 vCPUs (AMD EPYC).", "Together these used 36 vCPU-minutes."]}}